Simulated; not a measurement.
{"formula": "MgTiPd2Al2", "space_group": "P-3m1", "property": "Bader charges", "method": {"name": "r²SCAN, with Bader's analysis of the density", "program": "our DFT code", "known_error": "In our tests on over 100 crystals, our DFT code's and VASP's mean charges of an element differed by 0.01 e in the median, and by about 0.3 e at most, in perchlorates, where our DFT code's match a calculation with all the electrons."}, "notes": ["A Bader charge is not an oxidation state: in a salt it's usually smaller, and in an alloy it also counts how the atoms share the space.", "Our own script averages the atoms' charges, and gives any maximum of the density on a bond between two like atoms of a non-metal or metalloid to those atoms.", "Electrons between the atoms, as in an electride, count as an atom's unless the density has a maximum there."], "caution": "The crystal's structure or ground state is in some doubt; see the notes after the results.", "values": {"mean_charges_e": {"Mg": 1.59, "Ti": 1.24, "Pd": -2.61, "Al": 1.19}, "mean_basin_volumes_Å3": {"Mg": 5.6, "Ti": 11.5, "Pd": 28.6, "Al": 10.5}}, "structure": {"cell": {"a": 4.374, "c": 5.759}, "sites": [["Mg", "1a", 0, 0, 0], ["Ti", "1b", 0, 0, 0.5], ["Pd", "2d", "1/3", "2/3", 0.2551], ["Al", "2d", "1/3", "2/3", 0.7339]], "relaxed_in": "r²SCAN", "starting_structure": "a calculated one from the Alexandria database"}, "ground_state": {"method": "r²SCAN", "program": "our DFT code", "energy_above_hull_meV_per_atom": 96, "magnetic_order": "antiferromagnetic", "kind_of_order_is_decided_in_this_method": false}, "notes_on_the_results": {"notes": ["The remaining notes are on the crystal's structure and ground state.", "The magnetic order is undecided, since the lowest states are too close to rank with confidence. Only some starts reach its moments, and DFT often gives such a metal moments that the real one lacks, so this one's may not be real."]}, "run_times": {"this_property": ["Our DFT code, r²SCAN single point with Bader charges (12 atoms, 486 k-points, spin-polarised): 35 s on 16 vCPUs (AMD EPYC)."]}}